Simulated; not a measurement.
{"formula": "Ag3PdF6", "space_group": "P2_1/c", "property": "dielectric response", "method": {"name": "r²SCAN finite displacements for the vibrations and the Born charges, by forces and Berry phases, and HSE06 perturbation theory for the electronic permittivity, at 0 K, in its magnetic order", "program": "dft", "known_error": "In our tests of this method on magnetic insulators in which HSE06 gave a value, most of them with a U, the electronic permittivity was typically 5% from the measured one (12 crystals, whose mean errors reached 10%), and the static one typically 7% (15, many measured at room temperature, whose mean errors reached 21%), but no tested crystal had a moment on a 4d or 5d metal."}, "notes": ["Perturbation theory here doesn't take r²SCAN with spin, so the electronic permittivity is HSE06's, on the same structure.", "The indices and the reflectance, at normal incidence, hold well below the gap and above the vibrations, and the polarisability is by Clausius and Mossotti's relation. A single permittivity is a mean over directions, and the single index and the reflectance follow from the mean electronic permittivity. The principal indices are listed lowest first, and the birefringence is their spread.", "Tensors have x along a and y in the plane of a and b, and a Born tensor is that of the atom at its site's listed position, with a row for each direction of the field. An element's sites are numbered in the structure's order.", "The listed frequencies are harmonic, at Γ and transverse, with each degenerate set given once. Stability away from Γ wasn't calculated.", "The remaining notes are on the crystal's structure and ground state.", "r²SCAN can choose the wrong magnetic order, or give one to a crystal that really has none."], "caution": "Some of these results are doubtful; see the notes after them.", "values": {"static_permittivity": 7.9, "electronic_permittivity": 3.73, "ionic_permittivity": 4.17, "refractive_index": 1.93, "principal_refractive_indices": [1.878, 1.937, 1.978], "birefringence": 0.1, "reflectance_below_the_gap": 0.101, "electronic_polarisability_Å3_per_formula_unit": 16.4, "static_permittivity_tensor": [[7.94, 0, 0.5], [0, 7.09, 0], [0.5, 0, 8.67]], "electronic_permittivity_tensor": [[3.75, 0, 0.02], [0, 3.91, 0], [0.02, 0, 3.53]], "born_charges_e": [{"site": "Ag1", "mean": 1.19, "tensor": [[1.36, -0.56, 0.14], [-0.13, 0.96, 0.26], [-0.3, 0.03, 1.24]]}, {"site": "Ag2", "mean": 1.39, "tensor": [[1.4, 0.09, 0.02], [-0.01, 1.43, -0.05], [0.01, 0.02, 1.33]]}, {"site": "Pd", "mean": 2.78, "tensor": [[3.03, 0.17, 0.43], [-0.44, 2.51, -0.45], [-0.24, -0.3, 2.8]]}, {"site": "F1", "mean": -1.04, "tensor": [[-1.62, 0.18, -0.36], [0.76, -0.8, 0.38], [-0.08, 0.05, -0.71]]}, {"site": "F2", "mean": -1.27, "tensor": [[-1.21, -0.32, -0.23], [-0.36, -1.63, -0.31], [-0.22, -0.24, -0.98]]}, {"site": "F3", "mean": -1.05, "tensor": [[-0.76, -0.02, 0.28], [0.03, -0.73, 0.3], [0.56, 0.42, -1.66]]}], "infrared_active_frequencies_cm-1": [30, 48, 55, 61, 67, 71, 74, 80, 87, 115, 124, 131, 138, 145, 147, 159, 168, 192, 193, 216, 230, 232, 238, 252, 252, 265, 269, 347, 350, 484, 497, 504, 504], "permittivity_that_each_adds": [0.05, 0.15, 0.01, 0.16, 0.02, 0.03, 0.32, 0.22, 0.03, 0.74, 0.05, 0.65, 0.06, 0.02, 0.1, 0.16, 0.03, 0.0, 0.03, 0.02, 0.05, 0.05, 0.08, 0.27, 0.03, 0.04, 0.0, 0.13, 0.3, 0.22, 0.01, 0.12, 0.07], "other_optical_frequencies_cm-1": [43, 55, 56, 66, 84, 90, 91, 98, 109, 116, 129, 135, 175, 184, 203, 220, 220, 251, 298, 326, 326, 346, 403, 422], "highest_polar_longitudinal_frequency_cm-1": 533}, "structure": {"cell": {"a": 5.717, "b": 6.164, "c": 9.746, "beta": 122.86}, "sites": [["Ag", "2a", 0, 0, 0], ["Ag", "4e", 0.214, 0.0645, 0.7463], ["Pd", "2d", 0.5, 0, 0.5], ["F", "4e", 0.1779, 0.1734, 0.4615], ["F", "4e", 0.227, 0.7155, 0.412], ["F", "4e", 0.4027, 0.0669, 0.275]], "relaxed_in": "r²SCAN", "starting_structure": "a calculated one from the Alexandria database"}, "ground_state": {"method": "r²SCAN", "program": "dft", "energy_above_hull_meV_per_atom": 7, "magnetic_order": "ferromagnetic"}, "notes_on_the_results": {"notes": ["Those differ slightly, which adds to the error of any difference between the runs, and can by itself fail a check.", "Of the 4.17 that the ions add to the mean permittivity, 0.74 comes from the vibration at 115 cm⁻¹ (kinetic energy 46% Ag, 28% F and 26% Pd) and 0.65 from that at 131 cm⁻¹ (44% Ag, 33% F and 24% Pd). The lowest vibration that adds 0.1 or more is at 48 cm⁻¹ (59% Ag, 21% Pd and 19% F), and adds 0.15. The polar vibrations' mean frequency, weighted by what each adds and taken over inverse squares, is 109 cm⁻¹. That leaves out those under 48 cm⁻¹, which together add only 0.05.", "The lowest optical vibration's kinetic energy is 60% Ag, 21% Pd and 20% F, and the highest one's 73% F and 27% Pd.", "Where the gap without exact exchange is narrow or closed, as it is here, HSE06's electronic permittivity can be far off.", "The structure's symmetry forbids piezoelectricity.", "For comparison, the crystal was relaxed again and calculated wholly in PBEsol, with a U of 3.5 eV on Pd. Its volume there is 1.2% smaller. Its gap on the k-mesh is then 0.49 eV. That gives a mean electronic permittivity of 7.16 and a static one of 11.9, with the lowest vibration at 29 cm⁻¹. That relaxation, and any run in PBEsol with phonons or Berry phases, count in this record's times, but not in its values.", "The remaining notes are on the crystal's structure and ground state.", "Without a U, the gap in r²SCAN of a compound with moments on an open d shell can be several times too narrow."]}, "run_times": {"this_property": ["r²SCAN finite-difference Γ-point phonons with their ground state (20 atoms, 140 k-points, spin-polarised): 34 min on 16 vCPUs (Intel Xeon).", "r²SCAN single point with Berry-phase polarisation, 31 runs (20 atoms, 210 k-points, spin-polarised): 35 s to 2.3 min each on 16 vCPUs, summing to 38 min.", "HSE06 single point (20 atoms, 36 k-points, spin-polarised): 2.6 min on 16 vCPUs (Intel Xeon).", "HSE06 DFPT permittivity and Born charges with their ground state (20 atoms, 36 k-points, further k-points of its own for the field's response, spin-polarised): 24 min on 32 vCPUs (Intel Xeon).", "PBEsol+U single point, 7 runs (20 atoms, spin-polarised): from 15 s (24 k-points, light settings) to 31 s (36 k-points) on 4 vCPUs (Intel Xeon), summing to 2.2 min.", "PBEsol+U single point, 2 runs (20 atoms, spin-polarised): 27 s (140 k-points) and 30 s (192 k-points) on 16 vCPUs (Intel Xeon).", "PBEsol+U search for the lowest filling of the orbitals, 2 runs (20 atoms, 12 k-points, spin-polarised, light settings): 13 s to 1.8 min each on 4 vCPUs (Intel Xeon).", "PBEsol+U relaxation (20 atoms, 72 k-points, spin-polarised, 7 steps): 30 s on 16 vCPUs (Intel Xeon).", "PBEsol+U single point (20 atoms, 24 k-points, spin-polarised, light settings): 18 s on 4 vCPUs (Intel Xeon).", "PBEsol+U single point with band energies, 2 runs (20 atoms, 140 k-points, spin-polarised): 31 s (bands at 48 k-points) and 91 s (bands at 149 k-points) on 16 vCPUs (Intel Xeon).", "PBEsol+U DFPT Γ-point phonons, permittivity and Born charges with their ground state (20 atoms, 140 k-points, further k-points of its own for the field's response, spin-polarised): 3.7 min on 16 vCPUs (AMD EPYC).", "Together these used 35 vCPU-hours."]}}